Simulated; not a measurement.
{"fragment": "CCN", "formula": "C2N", "face": "CoSi(100)", "about": "Part of a survey of atoms and small clusters of C, B, Si and P, some with N or O, which a precursor or co-reactant might leave in the thermal atomic layer deposition of CoSi on itself. The slab was cut from the crystal at rev-vdW-DF2's lattice (a = 4.419 Å), and is 7.5 Å thick, with its lowest 50% of atoms held and Co and Si outermost. In rev-vdW-DF2 it had the lowest surface energy, by only 1 to 3%, of 29 endings of 6 low-index faces that aren't polar, each in its smallest cell, at chemical potentials midway between those of the film's equilibria with its two neighbouring solids. In rev-vdW-DF2's tests of this slab with Cl, CO and an adatom, a finer k-mesh than the energies' moved an energy of adsorption by up to 0.008 eV (0.5%), a wider cell (where the site was the same) by 0.005 eV (0.3%), and more held layers by 0.01 eV (0.7%), where the percentages are of those energies' mean size. The clean slab has no moment in rev-vdW-DF2, but r²SCAN+rVV10 has a magnetic state that is 20 meV an atom lower, which isn't used.", "method": "Plane-wave PAW DFT. rev-vdW-DF2 made the structures and vibrations, from starts that learned potentials proposed, and r²SCAN+rVV10, optB88-vdW and RPBE are single points on those structures. optB88-vdW is close kin to rev-vdW-DF2, so their agreement shows little, and RPBE has no dispersion, so it binds large fragments too weakly. A star marks what is adsorbed. Each fragment is alone in its cell on a clean face, where a film that grows is crowded and rough. Energies are electronic, with no zero-point energy unless they say so. The slab is Co48Si48, with its lowest 48 atoms held, in a cell of 1.17 nm² by 22.5 Å, with a dipole correction. Its k-mesh is 2×2 shifted for structures and 3×3 for energies, which are extrapolated from a Gaussian smearing of 0.2 eV. Each energy had a search for lower electronic states. rev-vdW-DF2's also tested for a magnet, and the other methods have spin only where it found one. Free molecules and solids were relaxed in rev-vdW-DF2 too, in cells and meshes of their own, and each method has one cutoff for them and the slab. Atoms count as bonded within 1.22 times the sum of their covalent radii plus 0.1 Å, and hollows of different stacking aren't told apart. Wavenumbers are with the slab held still, so by the reduced mass the stretch of a bond to one of its atoms is too low, by up to about half where that atom is much the lighter.", "search": "The learned potential PET-MAD relaxed 112 starts, which were made by docking it at random sites. It then tried 64 changes to the lowest. Another learned potential relaxed 144 more starts. DFT relaxed 4 of the proposed structures.", "known_errors": ["Against 9 binding energies of H, O and small molecules on Ru, Rh and Ir, derived from measurements, the mean absolute error was 0.33 eV (29% of the mean size) in rev-vdW-DF2, 0.49 (43%) in r²SCAN+rVV10, 0.33 (29%) in optB88-vdW and 0.29 (25%) in RPBE. In rev-vdW-DF2, all of them were too strong. RPBE's error is mostly that of NH₃ and two alkanes, which it binds too weakly or not at all. In rev-vdW-DF2, 7 differences between them of over 0.2 eV (0.61 on average) were 25% off, and 100% had the right sign. So rev-vdW-DF2 missed our pass mark (0.2 eV and 25%, with differences under 50% off and 85% right in sign). Trends between faces are barely tested. No measured case had a halogen, a precursor or a large ligand, or was on Mo or a compound.", "No measured case had B, Si, P, a bare cluster or a C–C scission, and the error in an energy of formation grows with each atom.", "A random 75 early fragments were searched again, about three times as hard and from another seed. In rev-vdW-DF2 that found a state over 0.1 eV lower (3% of a mean formation energy) in 6 of them, by at most 0.8 eV. The larger ones among them had had about 50 to 65 starts on PET-MAD, where later ones have 112."], "formation_energy_eV": {"reaction": "2 CH4(g) + NH3(g) → CCN* + 5.5 H2(g)", "rev-vdW-DF2": 4.24, "r²SCAN+rVV10": 4.59, "optB88-vdW": 4.14, "RPBE": 5.08, "range": "0.94 eV, 21% of their mean size (0.45 eV without RPBE)", "signs": "agree"}, "in_rev-vdW-DF2": {"bonded": "C to 2 Co and 2 Si; C to 1 Co; N to 1 Co", "bonds_to_the_slab_Å": {"C1–Si(s)": [1.84, 1.95], "C1–Co(s)": [2.13, 2.25], "C2–Co(s)": [2.32], "N3–Co(s)": [2.18]}, "own_bonds_Å": {"C1–C2": 1.4, "C2–N3": 1.19}, "bader_charge_e": -1.76, "bader_charges_e": {"C1": -1.36, "C2": 0.74, "N3": -1.15}, "work_function_eV": {"clean": 4.79, "with_it": 5.12}, "d_band_centre_of_the_bonded_atoms_when_clean_eV": -1.15, "largest_move_of_a_slab_atom_Å": 0.34, "wavenumbers_cm-1": "136 195 253 329 392 476 608 1128 1988", "poses_and_their_eV_above_it_on_the_structures_mesh": [["C to 2 Co and 2 Si; C to 1 Co; N to 1 Co", 0.0], ["C to 2 Co and 2 Si", 0.12], ["C to 2 Co and 1 Si; C to 1 Co and 1 Si; N to 1 Si", 0.16], ["C to 2 Co and 2 Si; C to 2 Co and 1 Si; N to 1 Co and 1 Si", 0.46]], "structure_Å": "C1 0.00 0.00 0.61; C2 -0.41 -0.98 1.53; N3 -0.74 -1.97 2.11; Co(s) -1.68 -0.14 -0.87; Si(s) 0.45 -1.17 -0.89; Si(s) -0.15 1.77 0.15; Co(s) 1.99 0.42 -0.02; Co(s) -1.12 -2.65 0.08"}, "run_times": ["a search for a fragment's poses with the learned potential PET-MAD (99 atoms): 893 s on 16 vCPUs (Intel Xeon).", "relaxations with a learned potential, and not DFT (99 atoms): 12 s on one shared H100.", "rev-vdW-DF2 relaxation of a slab, 5 runs (96 to 99 atoms): 26 to 248 s each on 16 vCPUs (AMD EPYC, Intel Xeon).", "rev-vdW-DF2 single point on a slab, with a search for lower electronic states, 3 runs (96 to 99 atoms): 20 to 458 s each on 16 vCPUs (AMD EPYC).", "r²SCAN+rVV10 single point on a slab, with a search for lower electronic states, 2 runs (96 to 99 atoms): 140 to 155 s each on 16 vCPUs (AMD EPYC).", "optB88-vdW single point on a slab, with a search for lower electronic states, 2 runs (96 to 99 atoms): 38 to 72 s each on 16 vCPUs (AMD EPYC).", "RPBE single point on a slab, with a search for lower electronic states, 2 runs (96 to 99 atoms): 33 to 53 s each on 16 vCPUs (AMD EPYC).", "rev-vdW-DF2 force constants of an adsorbate by finite differences in the DFT code (99 atoms): 305 s on 16 vCPUs (AMD EPYC)."]}